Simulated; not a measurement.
{"material": "amorphous Zn₇₂In₂₃W₅ oxide", "family": "amorphous oxide semiconductors", "design": {"base": "Zn", "second": "W", "second_percent": 5, "third": "In", "third_percent": 23, "fourth": null, "fourth_percent": 0}, "nominal_atomic_percent": {"In": 10.38, "O": 54.85, "W": 2.26, "Zn": 32.51}, "method": "One cell of this glass, which learned potentials quenched from the melt and DFT then relaxed. One cell's values scatter about the glass's. Springs kept the hot anions from pairing. So fast a quench leaves more disorder than a real glass has, and the composition may really crystallise or unmix. VASP then calculated the cells in r²SCAN+rVV10 at one k-point, without spin. A cell counts as relaxed if no force is over 0.15 eV/Å. A learned potential proposes how the ions follow a strain or a field, and directions in which it slides are pinned. That can leave one cell's modulus a fifth too high. The moduli are Voigt's averages, an upper bound. Neighbours are counted within 1.32 times the cation's usual distance to its three nearest anions, and their means are over the cations. The mean bond length averages each kind of bond's median. The formation energy is from the elements' crystals and molecules, whose runs had their own cutoff and k-meshes, with no correction. The electrons' responses are plain r²SCAN's. ε∞ is from our DFT code, by perturbation theory on a 3×3×3 mesh, with the cells as VASP had relaxed them. The ions' part of κ is VASP's, with Born charges from a finite field at one k-point. The spectrum is VASP's, of independent electrons on a 3×3×3 mesh, with the empty bands raised by HSE06's shift. Tauc's line is fitted where α is 30,000 to 200,000 per cm, and no gap is given where it ends well below the cells' lowest transitions. The index is at 633 nm, from our DFT code's ε∞, with that spectrum's dispersion.", "check_against_measurements": {"summary": "Against measurements on dense films and bulk glasses of oxides and oxynitrides, this method's mean error, and its root-mean-square error in a change, were: density 1% low and 5% (45 cases); Young's modulus 18% low and 21% (29 cases); index 1% high and 3% (34 cases); dielectric constant κ 3% low and 37% (76 cases); Tauc gap 13% low and 23% (31 cases, and 1 with no value). Over amorphous materials of all sorts, they were 1% high and 2% for 50 bond lengths, and 1% high and 13% for 53 coordination numbers. No formation energy or thermal conductivity was compared. Those cases had ε∞ from VASP's finite field at one k-point, so the index and κ with our DFT code's ε∞ haven't been compared with measurements.", "properties": {"density": {"bar": "met", "least_change_taken_as_resolved": "12%"}, "Young's modulus": {"bar": "missed, with an error in a change of 21% (23% among films), against a bar of 11% and 64% for predicting no change", "least_change_taken_as_resolved": "26%"}, "refractive index": {"bar": "missed, with an error in a change of 4.1% among films, against a bar of 3.5% and 19% for predicting no change", "least_change_taken_as_resolved": "7%"}, "dielectric constant κ": {"bar": "missed, with an error in a change of 37% (45% among films), against a bar of 15% and 90% for predicting no change", "least_change_taken_as_resolved": "57%"}, "mean bond length": {"bar": "missed, with an error in a change of 2.7% among films, against a bar of 2% and 22% for predicting no change", "least_change_taken_as_resolved": "4%"}, "mean coordination number": {"bar": "missed, with an error in a change of 13% (15% among films), against a bar of 10% and 69% for predicting no change", "least_change_taken_as_resolved": "17%"}}}, "atoms_in_the_cell": {"In": 10, "O": 53, "W": 2, "Zn": 32}, "density_g_per_cm3": 6.023, "youngs_modulus_gpa": 82.394, "mean_coordination": 4.5, "mean_bond_length_angstrom": 2.019, "formation_energy_ev_per_atom": -1.655, "static_dielectric_constant": 14.15, "refractive_index": 2.146, "bulk_modulus_gpa": 98.917, "shear_modulus_gpa": 30.266, "electronic_dielectric_constant": 4.305, "hse06_gap_between_levels_at_gamma_ev": 2.424, "failures": [], "structure_from_the_learned_potential": {"cubic_cell_side_angstrom": 10.737, "positions_angstrom": {"In": [[4.458, 10.041, 2.878], [2.369, 4.372, 1.094], [5.935, 4.902, 10.514], [7.039, 7.394, 2.371], [9.372, 0.859, 4.408], [9.91, 9.018, 6.657], [2.116, 7.177, 3.087], [6.841, 1.774, 2.447], [2.482, 7.582, 6.543], [10.507, 5.341, 5.665]], "O": [[5.649, 7.032, 8.695], [8.968, 9.677, 4.905], [1.16, 3.862, 5.017], [3.974, 3.179, 4.787], [6.604, 2.974, 0.603], [1.233, 9.337, 6.377], [3.518, 8.523, 4.151], [7.869, 5.268, 9.761], [7.283, 5.158, 6.538], [2.217, 7.973, 1.005], [1.015, 1.622, 7.691], [2.963, 0.084, 1.4], [10.087, 2.125, 10.065], [6.114, 8.391, 6.448], [9.275, 4.518, 4.141], [5.372, 8.437, 1.797], [3.904, 3.106, 1.81], [5.719, 0.399, 1.402], [4.912, 4.29, 8.701], [7.79, 8.709, 10.65], [5.81, 0.713, 4.156], [10.393, 7.126, 10.28], [8.841, 1.369, 2.497], [9.365, 4.209, 1.28], [3.946, 5.666, 0.192], [0.831, 8.901, 3.273], [4.514, 9.012, 9.994], [1.018, 5.545, 2.214], [9.121, 7.519, 2.17], [3.602, 0.91, 6.583], [3.687, 9.062, 7.443], [6.668, 6.894, 4.289], [7.595, 2.71, 8.684], [10.255, 4.673, 7.704], [5.925, 2.233, 6.472], [6.636, 3.498, 3.61], [6.47, 5.524, 1.724], [8.849, 2.223, 5.863], [1.5, 6.494, 5.094], [8.553, 7.954, 7.869], [3.274, 0.62, 4.038], [1.622, 4.394, 9.83], [4.277, 1.463, 9.504], [3.728, 5.734, 3.369], [0.669, 0.993, 4.479], [1.684, 9.995, 9.335], [1.096, 2.715, 1.938], [10.545, 10.429, 0.696], [2.032, 6.802, 8.486], [6.326, 10.165, 8.541], [9.467, 10.628, 8.086], [9.568, 7.189, 5.498], [4.024, 6.094, 6.198]], "W": [[5.352, 8.699, 8.029], [4.65, 1.63, 5.343]], "Zn": [[2.871, 4.87, 4.985], [1.509, 8.127, 9.91], [0.128, 3.896, 3.156], [2.563, 1.692, 2.602], [7.642, 7.091, 5.969], [7.679, 3.677, 5.281], [5.511, 5.454, 7.248], [2.171, 10.719, 7.551], [4.809, 7.084, 4.579], [8.626, 1.553, 7.612], [6.09, 9.646, 0.249], [3.257, 5.303, 9.063], [0.96, 2.215, 5.916], [9.466, 8.924, 0.865], [0.649, 3.033, 8.893], [5.059, 4.443, 2.859], [4.824, 2.014, 0.463], [4.064, 7.572, 0.524], [9.83, 8.243, 3.855], [10.15, 5.975, 1.151], [3.377, 10.635, 10.176], [8.296, 4.451, 8.024], [8.438, 3.25, 10.501], [8.461, 7.038, 9.556], [8.014, 4.557, 2.589], [1.396, 9.725, 1.566], [1.755, 10.106, 4.573], [0.381, 5.794, 9.009], [8.115, 9.596, 8.916], [10.305, 1.701, 1.24], [5.611, 2.352, 8.449], [0.063, 0.353, 9.492]]}}, "structure_relaxed_by_dft": {"cubic_cell_side_angstrom": 10.71, "positions_angstrom": {"In": [[4.449, 10.024, 2.884], [2.35, 4.355, 1.078], [5.904, 4.897, 10.471], [7.034, 7.393, 2.363], [9.346, 0.844, 4.384], [9.89, 8.988, 6.65], [2.107, 7.158, 3.077], [6.811, 1.778, 2.431], [2.478, 7.574, 6.505], [10.48, 5.315, 5.651]], "O": [[5.623, 6.986, 8.702], [8.932, 9.645, 4.901], [1.157, 3.844, 4.998], [3.966, 3.189, 4.762], [6.568, 2.978, 0.602], [1.228, 9.323, 6.365], [3.494, 8.509, 4.173], [7.845, 5.231, 9.732], [7.263, 5.148, 6.512], [2.214, 7.947, 1.008], [1.01, 1.613, 7.669], [2.962, 0.087, 1.425], [10.057, 2.126, 10.025], [6.095, 8.347, 6.459], [9.245, 4.517, 4.125], [5.353, 8.423, 1.822], [3.89, 3.103, 1.812], [5.689, 0.407, 1.388], [4.885, 4.263, 8.669], [7.77, 8.678, 10.643], [5.802, 0.707, 4.135], [10.36, 7.138, 10.271], [8.808, 1.362, 2.479], [9.349, 4.186, 1.279], [3.922, 5.642, 0.187], [0.827, 8.876, 3.265], [4.509, 8.972, 9.976], [1.019, 5.531, 2.213], [9.107, 7.491, 2.169], [3.604, 0.939, 6.579], [3.672, 9.044, 7.433], [6.665, 6.881, 4.275], [7.571, 2.675, 8.663], [10.232, 4.647, 7.693], [5.95, 2.25, 6.434], [6.611, 3.494, 3.599], [6.457, 5.537, 1.697], [8.885, 2.231, 5.844], [1.487, 6.483, 5.071], [8.528, 7.928, 7.863], [3.278, 0.628, 4.055], [1.604, 4.395, 9.798], [4.229, 1.463, 9.463], [3.719, 5.738, 3.354], [0.667, 0.987, 4.414], [1.695, 9.974, 9.316], [1.097, 2.712, 1.918], [10.517, 10.404, 0.689], [2.014, 6.795, 8.443], [6.299, 10.158, 8.533], [9.459, 10.581, 8.067], [9.558, 7.168, 5.506], [4.007, 6.078, 6.183]], "W": [[5.33, 8.671, 8.044], [4.648, 1.64, 5.323]], "Zn": [[2.861, 4.856, 4.969], [1.544, 8.11, 9.877], [0.114, 3.877, 3.141], [2.543, 1.703, 2.634], [7.629, 7.082, 5.97], [7.648, 3.651, 5.268], [5.496, 5.432, 7.226], [2.193, 10.697, 7.535], [4.81, 7.066, 4.572], [8.636, 1.543, 7.591], [6.088, 9.625, 0.262], [3.238, 5.295, 9.015], [0.936, 2.186, 5.883], [9.501, 8.85, 0.824], [0.622, 3.053, 8.841], [5.049, 4.455, 2.834], [4.786, 2.02, 0.449], [4.069, 7.534, 0.551], [9.812, 8.206, 3.856], [10.13, 5.951, 1.154], [3.374, 10.6, 10.183], [8.263, 4.416, 7.99], [8.414, 3.234, 10.473], [8.406, 7.007, 9.543], [7.984, 4.558, 2.58], [1.39, 9.71, 1.567], [1.768, 10.076, 4.565], [0.364, 5.804, 8.99], [8.088, 9.579, 8.902], [10.278, 1.697, 1.229], [5.593, 2.322, 8.413], [0.082, 0.362, 9.467]]}}, "run_times": ["r²SCAN response to a field in our DFT code, 4 runs (95 to 101 atoms): 27 to 33 s each on one H100."]}